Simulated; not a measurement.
{"formula": "MoGaAl", "space_group": "P-1", "property": "plasma frequency and Fermi velocity", "method": {"name": "r²SCAN", "program": "The DFT code and BoltzTraP2 26.3.1", "known_error": "In our tests on 28 metals, its plasma frequencies missed the measured ones by 13% in the median and were mostly too high, most of all in the magnets Fe and FeSn, at 1.7 and 2.6 times the measured."}, "notes": ["BoltzTraP2 interpolated the bands from 10207 irreducible k-points. The sums over the Fermi surface are at 300 K, without spin–orbit coupling. The plasma frequency is Drude's, unscreened. All electrons are taken to have one mean free path λ, which isn't calculated. Correlations that make electrons heavier are left out."], "caution": "Some of these results are doubtful; see the notes after them.", "values": {"plasma_frequency_eV": 1.61, "rms_fermi_velocity_1e5_m_per_s": 2.71, "resistivity_times_mean_free_path_1e-16_ohm_m2": 54.9, "lowest_plasma_frequency_eV": 1.41, "highest_plasma_frequency_eV": 1.85, "resistivity_times_mean_free_path_along_best_axis_1e-16_ohm_m2": 44.0, "resistivity_times_mean_free_path_along_worst_axis_1e-16_ohm_m2": 69.4}, "structure": {"cell": {"a": 4.776, "b": 4.905, "c": 4.979, "alpha": 63.91, "beta": 82.37, "gamma": 61.06}, "sites": [["Mo", "2i", 0.2085, 0.3957, 0.2173], ["Ga", "2i", 0.4514, 0.2854, 0.7408], ["Al", "2i", 0.1142, 0.9777, 0.7437]], "relaxed_in": "r²SCAN", "starting_structure": "a calculated one from the Alexandria database"}, "ground_state": {"method": "r²SCAN", "program": "dft", "energy_above_hull_meV_per_atom": 105, "magnetic_order": "none"}, "notes_on_the_results": {"notes": ["The plasma frequency is 1.85 eV at 7° from the normal to the ab plane, 1.55 at 14° from the normal to the bc plane and 1.41 at 11° from b, with a root mean square of 1.61. On their own k-mesh, these sums have 0.21 states per eV and atom at the Fermi level.", "The resistivity times λ is 44.0 × 10⁻¹⁶ Ω m² at 10° from the normal to the ab plane, 57.1 at 12° from a and 69.4 at 20° from b, with a harmonic mean of 54.9.", "These figures aren't quite converged: between the two densest k-meshes that were used, the lowest, the middle and the highest plasma frequency differ by 0.06, 0.04 and 0.11 eV, and their root mean square by 5%."]}, "run_times": {"this_property": ["r²SCAN single point with band energies, 11 runs (6 atoms, 8×8×8 k-mesh): from 5 s (bands at 320 k-points) to 28 s (bands at 2,552 k-points) on 16 vCPUs, summing to 2.9 min.", "BoltzTraP2, band interpolation and Boltzmann transport, 2 runs (6 atoms): 4 s (4 bands, 452 irreducible k-points) and 8 s (5 bands, 1,276 irreducible k-points) on 4 vCPUs (AMD EPYC).", "BoltzTraP2, band interpolation and Boltzmann transport, 2 runs (6 atoms, 5 bands): 28 s (3,422 irreducible k-points) and 4.5 min (10,207 irreducible k-points) on 32 vCPUs (AMD EPYC).", "Together these used 3.5 vCPU-hours."]}}